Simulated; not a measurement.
{"property": "core-level binding energies and their shifts (XPS)", "surface": "amorphous Ta₂O₅ with 4.7 OH per nm²", "species": "What this step leaves on the surface.", "step": "Co-reactant's ligand exchange, on amorphous Ta₂O₅ with 4.7 OH per nm²: first AlEt₃ monomer binds at O–H and loses Et as C₂H₆; and in this step H₂O replaces the grafted group's Et with OH, releasing C₂H₆", "equation": "O–AlEt₂* + H₂O → O–AlEt(OH)* + C₂H₆", "notation": "A star marks what is bound to the surface. The atoms before a grafted atom count the surface's hydrogens that its ligands have taken, and it may be bonded to more. Et is ethyl.", "molecules": ["AlEt₃, triethylaluminium", "H₂O, water", "C₂H₆, ethane"], "structure_from": "r²SCAN+rVV10 in our DFT code relaxed it, after a search with a learned potential. In that functional the step's energy is -1.49 eV, where a negative one is downhill. That doesn't show that the step occurs, and the product may have lower forms.", "series": ["Core levels after a step on several surfaces: first AlEt₃ monomer binds at X–H and loses Et as C₂H₆; and in this step H₂O replaces the grafted group's Et with OH, releasing C₂H₆, changing the surface", "Core levels after a step on amorphous Ta₂O₅ with 4.7 OH per nm²: first AlL₃ binds at O–H and loses L as HL; and in this step H₂O replaces the grafted group's L with OH, releasing HL, changing the ligand L"], "slab": "The slab was cut from a glass that the learned potential PET-MAD-S 1.6 quenched from the melt, and that r²SCAN+rVV10 relaxed to zero stress. Its lower part is held, and carries three split water molecules. That potential placed the water, and annealed the slab, and r²SCAN+rVV10 then chose among several forms. Here its cell has 67 O, 24 Ta, 17 H, Al and 2 C in all, on 1.27 nm², which makes 0.79 of the added species per nm². This is one patch of 1.3 nm² of one glass, whose sites differ from each other and from other patches'. The clean face is metastable, as a rearranged form of a slab of 102 atoms lies about 1.0 eV lower in r²SCAN+rVV10.", "definition": "A binding energy is the energy that takes one electron out of that atom's core shell, with the other electrons relaxed and the nuclei held, as in the main line of an X-ray photoelectron spectrum (XPS). It counts from the clean face's vacuum level, with the substrate's own lines held where they are on the clean face, as spectra are aligned in practice. A measured spectrum counts from the sample's Fermi level, and so lies several eV lower, so it's the distances between the lines here, the substrate's included, that compare with one. A shift is this line less the other, so that a positive one is a higher binding energy. Its initial-state part is the change in the depth of the shell's Kohn–Sham level without a hole, and its final-state part is the rest, which is negative where the hole is better screened. Satellites, multiplets and vibrations are left out.", "method": "Plane-wave PAW DFT in VASP 6.6.1, in r²SCAN, HSE06 and PBEsol, all on that one structure, with a cutoff of 450 eV, real-space projectors, Gaussian smearing of 0.05 eV, the Γ point, and the Coulomb kernel cut off across the vacuum. The PAW files are O, Ta_pv, H, Al_GW and C. Each energy is the difference of two self-consistent total energies, with and without the hole (ΔSCF). The hole is spherical and has no spin, and the rest of the core is frozen. The runs have no spin. The electron leaves the slab. Our own classical correction turns the thin slab, with a hole in every cell, into a thick solid with one hole. It treats the hole as a charge in a layered dielectric (after Komsa and Pasquarello, Phys. Rev. Lett. 110, 095505, 2013), whose permittivity is the slab's own answer to a field in r²SCAN. With a hole the bands' fillings are held, with few or no empty bands, so VASP's warnings of too few bands and of their order are expected. The energy is minimised until a step gains under 3 meV, or for at most 16 steps (twice, if those still gain over 30), in PBEsol from the ground state's orbitals, and then in each other functional from the last one's. That aims at the state which grows out of the ground state, though where the hole pulls an empty level down, electrons can drift into it. Charges are Bader's, from critic2, and count the hole's own. They're only a rough guide to a shift, since a hole makes its atom's basin swell, and the border between two atoms of one element moves easily. So a species' gain of Bader electrons overstates what the hole draws from the slab, most of all where its atom is bonded to the surface. A bond here is a distance within about 0.4 Å of the sum of two covalent radii. For H that is 0.3 Å, so a line's fragment may be named without an H that bridges to the surface.", "scale": "The calculation gives only differences, so each functional is made to match one measured line of each element, which no shift depends on: Al 2p3/2 at 72.7 eV from the Fermi level in aluminium (as given by Preobrajenski et al., 2021), with HSE06 made to match r²SCAN on AlCl3 gas instead; O 1s at 539.9 eV in H2O gas (as given by Ozaki et al., 2016); C 1s at 290.84 eV in CH4 gas (as given by Wang and Chong, 2025); Ta 4f7/2 at 21.6 eV from the Fermi level in tantalum (as given by the X-Ray Data Booklet), with HSE06 made to match r²SCAN on TaCl5 gas instead. ", "known_errors": "Our lab check was on OH, water and small molecules on oxides, half of them on TiO₂. r²SCAN missed 14 measured shifts between two lines of one element in one sample by 0.30 eV on average, or 11% of their mean size (HSE06 by 0.31 eV and PBEsol by 0.29 eV), and by 1.1 at most, and had the right sign in 14 of the 14 of 0.2 eV or more. It missed 4 distances between lines of unlike elements by 0.34 eV on average, or 0.16% (HSE06 by 0.26 eV and PBEsol by 0.53 eV), and by 0.5 at most. That met our own marks. It had no case like this one, with such a species on this sort of substrate, so these values' errors may be larger. The scale of Al and Ta is set in a metallic crystal, and carries over to other materials less well. On such scales r²SCAN's binding energies of gases were off from measurements by -0.1 to +0.1 eV for Sn, -1.2 to -0.3 eV for Ti, -1.1 to -0.3 eV for Cr, +0.3 to +0.4 eV for Fe and +0.2 to +0.9 eV for Co (at most 0.3%), and no other element was tested. A distance between such a line and another element's has that error too, and shifts between like compounds should be surer. On the molecules by which we chose the PAW files, r²SCAN's shifts differed on average from those of all-electron PySCF, whose whole core relaxes, by 0.15 eV for Al (6%; 6 molecules; 0.09 eV in the final-state part alone), 0.03 eV for O (2%; 8 molecules; 0.05 eV in the final-state part alone), 0.05 eV for C (1%; 10 molecules; 0.03 eV in the final-state part alone) and 0.19 eV for Ta (6%; 3 molecules; 0.07 eV in the final-state part alone). In tests on a few insulators and semiconductors, a line moved by 0.03 eV on average and 0.16 at most with the holes twice as far apart, at the same coverage (21 holes, in PBEsol); by 0.03 eV on average and 0.10 at most with a thicker slab (9 holes, in PBEsol); by 0.01 eV on average and 0.08 at most with a finer k-mesh (15 holes, in PBEsol); by 0.03 eV on average and 0.13 at most with a cutoff of 600 eV and exact projectors (9 holes, in r²SCAN). Between our thin slabs of one compound, the distance of the substrate's own lines from each other varies by up to about 0.4 eV (0.7 in SrTiO₃). No shift of a surface species from a free molecule was checked against measurements, and such a one also has the error of the face's vacuum level. The lines are for this coverage, and include the field of the species in the other cells. In three PBEsol tests outside metals, a quarter of the coverage moved a line by 0.14 to 0.37 eV, or 14 to 27% of the species' change to the vacuum level. A line also depends on its structure: bonds 0.02 Å shorter moved one molecule's Hf 4f by 0.22 eV.", "substrate": {"about": "Its own lines are of a hole on one atom near the clean slab's middle, which is only 6 Å under its outermost atoms, moved by their initial-state shifts to the mean of that element's atoms there.", "binding_energy_eV": {"Ta 4f7/2": {"r²SCAN": 31.09, "HSE06": 31.19, "PBEsol": 30.48}, "O 1s": {"r²SCAN": 535.23, "HSE06": 535.32, "PBEsol": 535.34}}, "standard_deviation_of_those_atoms'_levels_in_r²SCAN_eV": {"Ta": 0.24, "O": 0.39}, "electronic_permittivity_in_the_slab's_middle_in_r²SCAN": 4.7, "change_of_the_vacuum_level_from_the_clean_face's_in_r²SCAN_eV": 0.73}, "lines": [{"line": "Al 2p3/2", "atom": "Al1", "which_is": "Al in C2H6AlO, bonded to O and C, and to 2 O of the surface", "atoms_like_it_with_itself": 1, "bond_lengths_ang": {"O": [1.72], "C": [1.96], "surface O": [1.79, 1.87]}, "height_over_the_clean_face's_outermost_heavy_atom_ang": -0.6, "binding_energy_eV": {"r²SCAN": 77.39, "HSE06": 77.37, "PBEsol": 77.27}, "shifts": [{"from": "free AlEt3's Al bonded to 3 C", "eV": {"r²SCAN": -1.51, "HSE06": -1.51, "PBEsol": -1.61}, "initial-state_part_in_r²SCAN_eV": -0.66, "final-state_part_in_r²SCAN_eV": -0.85}], "in_r²SCAN": {"bader_charge_without_and_with_the_hole_e": [2.42, 2.75], "species'_gain_of_bader_electrons_with_the_hole": 0.25, "correction_for_the_hole's_images_already_included_eV": 2.61}}, {"line": "O 1s", "atom": "O2", "which_is": "O in C2H6AlO, bonded to H and Al", "atoms_like_it_with_itself": 1, "bond_lengths_ang": {"H": [0.96], "Al": [1.72]}, "height_over_the_clean_face's_outermost_heavy_atom_ang": -0.1, "binding_energy_eV": {"r²SCAN": 535.12, "HSE06": 535.09, "PBEsol": 535.14}, "shifts": [{"from": "the substrate's own line", "eV": {"r²SCAN": -0.11, "HSE06": -0.22, "PBEsol": -0.2}, "initial-state_part_in_r²SCAN_eV": -2.05, "final-state_part_in_r²SCAN_eV": 1.94}, {"from": "free H2O's O bonded to 2 H", "eV": {"r²SCAN": -4.78, "HSE06": -4.81, "PBEsol": -4.76}, "initial-state_part_in_r²SCAN_eV": -2.28, "final-state_part_in_r²SCAN_eV": -2.5}], "in_r²SCAN": {"bader_charge_without_and_with_the_hole_e": [-1.44, -0.79], "species'_gain_of_bader_electrons_with_the_hole": 0.11, "correction_for_the_hole's_images_already_included_eV": 2.66}}, {"line": "C 1s", "atom": "C3", "which_is": "C in C2H6AlO, bonded to 2 H, C and Al", "atoms_like_it_with_itself": 1, "bond_lengths_ang": {"H": [1.1, 1.1], "C": [1.53], "Al": [1.96]}, "height_over_the_clean_face's_outermost_heavy_atom_ang": 0.5, "binding_energy_eV": {"r²SCAN": 287.63, "HSE06": 287.69, "PBEsol": 287.77}, "shifts": [{"from": "free AlEt3's C bonded to 2 H, C and Al", "eV": {"r²SCAN": -1.73, "HSE06": -1.71, "PBEsol": -1.71}, "initial-state_part_in_r²SCAN_eV": -0.95, "final-state_part_in_r²SCAN_eV": -0.78}], "in_r²SCAN": {"bader_charge_without_and_with_the_hole_e": [-0.61, -1.3], "species'_gain_of_bader_electrons_with_the_hole": 0.1, "correction_for_the_hole's_images_already_included_eV": 2.81}}, {"line": "C 1s", "atom": "C4", "which_is": "C in C2H6AlO, bonded to 3 H and C", "atoms_like_it_with_itself": 1, "bond_lengths_ang": {"H": [1.09, 1.1, 1.1], "C": [1.53]}, "height_over_the_clean_face's_outermost_heavy_atom_ang": 0.4, "binding_energy_eV": {"r²SCAN": 289.1, "HSE06": 289.13, "PBEsol": 289.12}, "shifts": [{"from": "free AlEt3's C bonded to 3 H and C", "eV": {"r²SCAN": -1.25, "HSE06": -1.22, "PBEsol": -1.25}, "initial-state_part_in_r²SCAN_eV": -0.25, "final-state_part_in_r²SCAN_eV": -1.0}], "in_r²SCAN": {"bader_charge_without_and_with_the_hole_e": [0.07, -1.1], "species'_gain_of_bader_electrons_with_the_hole": 0.08, "correction_for_the_hole's_images_already_included_eV": 2.8}}, {"line": "O 1s", "atom": "O5", "which_is": "surface O bonded to H and Ta, and to Al of the species", "atoms_like_it_with_itself": 1, "bond_lengths_ang": {"H": [0.96], "Ta": [2.12], "species Al": [1.87]}, "height_over_the_clean_face's_outermost_heavy_atom_ang": -2.2, "binding_energy_eV": {"r²SCAN": 536.64, "HSE06": 536.65, "PBEsol": 536.59}, "shifts": [{"from": "the substrate's own line", "eV": {"r²SCAN": 1.41, "HSE06": 1.33, "PBEsol": 1.24}, "initial-state_part_in_r²SCAN_eV": 0.06, "final-state_part_in_r²SCAN_eV": 1.35}], "in_r²SCAN": {"bader_charge_without_and_with_the_hole_e": [-1.42, null], "correction_for_the_hole's_images_already_included_eV": 2.4}}, {"line": "O 1s", "atom": "O6", "which_is": "surface O bonded to Ta, and to Al of the species", "atoms_like_it_with_itself": 1, "bond_lengths_ang": {"Ta": [1.84], "species Al": [1.79]}, "height_over_the_clean_face's_outermost_heavy_atom_ang": -1.2, "binding_energy_eV": {"r²SCAN": 534.66, "HSE06": 534.65, "PBEsol": 534.75}, "shifts": [{"from": "the substrate's own line", "eV": {"r²SCAN": -0.57, "HSE06": -0.66, "PBEsol": -0.59}, "initial-state_part_in_r²SCAN_eV": -0.87, "final-state_part_in_r²SCAN_eV": 0.3}], "in_r²SCAN": {"bader_charge_without_and_with_the_hole_e": [-1.27, -0.76], "correction_for_the_hole's_images_already_included_eV": 2.42}}], "agreement_of_the_functionals": {"shifts_whose_sign_they_agree_on": 7, "shifts_whose_sign_they_disagree_on": 0, "their_mean_span": "0.08 eV, or 5% of the shifts' mean size"}, "clean_face's_top_atoms'_binding_energies_in_r²SCAN_eV": ["O bonded to H and Ta, 1.2 Å deep: 535.55", "O bonded to H and Ta, 0.3 Å deep: 537.35", "O bonded to H and 2 Ta, 1.8 Å deep: 536.95", "O bonded to 2 Ta, 3.0 Å deep: 535.31", "O bonded to 3 Ta, 2.8 Å deep: 535.59"], "structure": {"about": "In Å, with z along the outward normal. The atoms with lines are numbered, and the rest of the species and the slab's nearest atoms follow.", "cell_ang": [[11.128, 0.0, 0.0], [-0.443, 11.412, 0.0], [0.0, 0.0, 24.0]], "atoms": ["Al1 0.00 0.00 0.00", "O2 1.34 -0.93 0.55", "C3 -1.56 0.09 1.18", "C4 -2.54 -1.08 1.02", "O5 -0.50 -0.90 -1.57", "O6 0.44 1.63 -0.59", "H -2.92 -1.12 -0.01", "H -2.08 -2.04 1.22", "H -3.39 -0.99 1.71", "H -1.23 0.14 2.23", "H -2.09 1.03 1.00", "H 2.03 -1.20 -0.06", "H -0.20 -1.81 -1.54", "H 6.39 -1.58 0.69", "Ta 1.00 2.42 -2.15", "Ta -1.25 -0.22 -3.43", "O 3.30 -1.74 -1.95", "O 0.01 1.13 -3.16", "H 2.52 3.32 -0.24", "O 5.57 -1.92 0.31", "O 2.67 1.17 -2.13", "O -2.78 0.53 -2.41", "O 2.37 3.65 -1.13", "O -2.18 -2.17 -3.50", "O -0.05 -1.50 -4.38", "O -0.13 3.95 -2.33", "Ta 3.53 -0.14 -3.00", "Ta 5.06 -2.33 -1.43"]}, "run_times": ["the ground state of a slab in VASP, in PBEsol and then r²SCAN and then HSE06, with its answer to a field (111 atoms): 1,286 s on 16 vCPUs (Intel Xeon).", "a core hole of a slab in VASP, in PBEsol and then r²SCAN and then HSE06, 6 runs (111 atoms): 849 to 1,304 s each on 16 vCPUs (AMD EPYC, Intel Xeon)."]}